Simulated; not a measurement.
{"formula": "Ta3Mn2", "space_group": "P4/mmm", "property": "orbital make-up of the electronic states", "method": {"name": "r²SCAN, with Löwdin's projections of the states", "program": "our DFT code", "known_error": "In our tests on 61 crystals, our DFT code and VASP agreed within 0.05 eV on a centre and 1 point on a share nine times in ten, but another choice of orbitals often changes a share by 10 to 60% of itself, and typically moves a centre by 0.1 eV, or by 0.3 for an early metal's d and 0.7 for a metal's p."}, "notes": ["Our DFT code projects the states on free atoms' orbitals, made orthogonal by Löwdin's method, and our own script averages over energy, so counts and shares are approximate.", "A shell's centre is the mean energy of the middle 80% of its filled states, over all its element's atoms, and its marks are the means around their 10% and 90% points. Its count includes its share of the bonds, so a formally empty shell has one too.", "Energies are from the Fermi level, and states are counted down to −12 eV, or −17 for Ta 5d. A shell may have gaps between its marks, so its centre is a mean and needn't be a level. Weight in a distant band can pull a mark far out, and the centre too.", "Densities of states are of both spins, and are converged to about 5%, except beside narrow peaks and in dips. Those at the Fermi level are averaged over about 0.1 eV, so beside a steep edge they take in its tail.", "The rest of the states lies in shells that aren't named, such as most elements' outer s, or in no orbital, as between the atoms. Most metals' empty p shells aren't projected on, so their neighbours' counts and shares take in part of that weight.", "These states are calculated without spin–orbit coupling, which would split Ta 5d."], "values": {"filled_shells": {"Ta 5d": {"electrons_per_atom": 4.0, "centre_eV": -2.61, "lower_mark_eV": -4.5, "upper_mark_eV": -0.9}, "Mn 3d": {"electrons_per_atom": 6.0, "centre_eV": -1.92, "lower_mark_eV": -3.7, "upper_mark_eV": -0.9}}, "states_at_the_fermi_level_per_eV_per_atom": 0.34, "mean_states_per_eV_per_atom_in_ranges_from_the_fermi_level": {"−1.5 to 0 eV": 1.08, "−0.3 to 0 eV": 0.36, "0 to 0.3 eV": 0.34, "0 to 1.5 eV": 0.97}, "shares_at_the_fermi_level_percent": {"Ta 5d": 50, "Mn 3d": 29, "the rest": 21}, "states_at_the_fermi_level_per_eV_per_atom_of_its_element": {"Ta 5d": 0.28, "Mn 3d": 0.25}}, "structure": {"cell": {"a": 3.068, "c": 15.88}, "sites": [["Ta", "1a", 0, 0, 0], ["Ta", "1d", 0.5, 0.5, 0.5], ["Ta", "2g", 0, 0, 0.1907], ["Ta", "2g", 0, 0, 0.3817], ["Mn", "2h", 0.5, 0.5, 0.0957], ["Mn", "2h", 0.5, 0.5, 0.2872]], "relaxed_in": "r²SCAN", "starting_structure": "a calculated one, made by putting other elements into a structure from the Materials Project or the Crystallography Open Database and relaxing it with the learned potential PET-OMat"}, "ground_state": {"method": "r²SCAN", "program": "our DFT code", "energy_above_hull_meV_per_atom": 24, "magnetic_order": "none"}, "notes_on_the_results": {"notes": ["Within 1.5 eV of the Fermi level the density of states, per eV and atom and averaged over about 0.1 eV, is highest (2.17) at +1.20 eV. Within 1.5 eV of the Fermi level it is lowest (0.33) at +0.10 eV."]}, "run_times": {"this_property": ["Our DFT code, r²SCAN single point with density of states (10 atoms, 432 k-points, 2,205-point k-mesh for the density of states): 18 s on 16 vCPUs (AMD EPYC)."]}}